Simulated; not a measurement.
{"formula": "SrMg2Al9", "space_group": "R-3m", "property": "Bader charges", "method": {"name": "r²SCAN, with Bader's analysis of the density", "program": "our DFT code", "known_error": "In our tests on over 100 crystals, our DFT code's and VASP's mean charges of an element differed by 0.01 e in the median, and by about 0.3 e at most, in perchlorates, where our DFT code's match a calculation with all the electrons."}, "notes": ["Sites are numbered by element in the order of the structure's list, and are given only where an element's atoms differ by 0.05 e or more.", "A Bader charge is not an oxidation state: in a salt it's usually smaller, and in an alloy it also counts how the atoms share the space.", "Our own script averages the atoms' charges, and gives any maximum of the density on a bond between two like atoms of a non-metal or metalloid to those atoms.", "Electrons between the atoms, as in an electride, count as an atom's unless the density has a maximum there."], "values": {"mean_charges_e": {"Sr": 1.25, "Mg": 1.52, "Al": -0.48}, "charges_of_unlike_sites_e": {"Al1": -0.9, "Al2": -0.31, "Al3": -0.46}, "mean_basin_volumes_Å3": {"Sr": 18.6, "Mg": 7.6, "Al": 22.2}}, "structure": {"cell": {"a": 5.559, "c": 26.222}, "sites": [["Sr", "3a", 0, 0, 0], ["Mg", "6c", 0, 0, 0.145], ["Al", "3b", 0, 0, 0.5], ["Al", "6c", 0, 0, 0.335], ["Al", "18h", 0.1638, 0.8362, 0.2481]], "relaxed_in": "r²SCAN", "starting_structure": "a calculated one from the Alexandria database"}, "ground_state": {"method": "r²SCAN", "program": "our DFT code", "energy_above_hull_meV_per_atom": 54, "magnetic_order": "none"}, "run_times": {"this_property": ["Our DFT code, r²SCAN single point with Bader charges (12 atoms, 392 k-points): 23 s on 4 vCPUs (AMD EPYC)."]}}